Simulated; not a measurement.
{"formula": "Na2HoIO6", "space_group": "P2_1/c", "property": "relaxed structure and formation energy", "method": {"name": "r²SCAN", "program": "our DFT code", "known_error": "On compounds of trivalent lanthanides with 4f in the core in our tests, it missed measured volumes by 1.5% and five formation enthalpies by 0.1 eV per atom on average. Its competing phases and elements may have used any of our builds. Put on one zero, their energies agreed within 0.13 meV per atom in nine of ten, but about one magnetic run in fifty ended in another state."}, "notes": ["A learned potential took the relaxation's first steps, and DFT finished it. No distortion of lower symmetry was looked for, except any that an order of spins or orbitals brings, so the crystal may be unstable against one.", "The values with spin–orbit coupling rest on a further run, with no atom moved. All the others leave it out.", "The hull is built from a list of measured and predicted phases of these elements, in the same method. Most of those were relaxed by a learned potential and then loosely by DFT, which in a few left the potential's cell as it was.", "A label such as O1 counts that element's sites, in the structure's order.", "Our list of phases has no other structure of this formula, so none was compared.", "Ho is calculated as trivalent, with its 4f electrons held in the core, so their moment and levels are left out. Its PAW file is pslibrary's, regenerated with an added f projector that was set by agreement with VASP.", "Holding 4f in the core leaves false steps in formation energy from one lanthanide to the next. In our tests against measurement, and relative to La₂O₃, the sesquioxides in plain r²SCAN are bound too weakly by 0.4 eV for each Pr, 0.25 for Nd and 0.1 for Sm, and too strongly by up to 0.1 for Tb to Er and 0.2 for Tm. Gd's and Lu's, with 4f in the valence, are 0.15 and 0.2 too weak on that scale. The steps are smaller in alloys. The energy above the hull mostly cancels these steps. A frozen 4f shell overstates the lanthanides' contraction. In our r²SCAN tests against measured cells, insulators' volumes were typically 2% too large with Pr or Nd and 1 to 2% too small with Dy to Tm, against 0.5% too large with Y, La or Lu.", "The gap in r²SCAN is usually too narrow, but the 4f levels that are left out, above all Pr's and Tb's, can really lie inside a wide gap, and make the real one narrower still.", "Its values with spin–orbit coupling are our DFT code's without it, plus the changes that VASP finds in r²SCAN, since our DFT code can't add it with our PAW files that hold 4f electrons in the core."], "structure": {"cell": {"a": 5.557, "b": 5.66, "c": 9.674, "beta": 124.91}, "sites": [["Na", "4e", 0.258, 0.0372, 0.7495], ["Ho", "2a", 0, 0, 0], ["I", "2d", 0.5, 0, 0.5], ["O", "4e", 0.1848, 0.027, 0.2726], ["O", "4e", 0.2712, 0.6866, 0.0431], ["O", "4e", 0.3679, 0.2281, 0.0485]], "relaxed_in": "r²SCAN", "before_relaxation": {"source": "a calculated one from the Alexandria database", "space_group": "P2_1/c", "cell": {"a": 5.632, "b": 5.724, "c": 9.798, "beta": 124.98}, "sites": [["Na", "4e", 0.2564, 0.0334, 0.749], ["Ho", "2a", 0, 0, 0], ["I", "2d", 0.5, 0, 0.5], ["O", "4e", 0.1864, 0.0259, 0.2718], ["O", "4e", 0.2708, 0.689, 0.0416], ["O", "4e", 0.3639, 0.2291, 0.0472]]}}, "values": {"formation_energy_eV_per_atom": -1.86, "energy_above_hull_meV_per_atom": 0, "band_gap_eV": 3.49, "gap_is_direct": false, "least_direct_gap_eV": 3.5, "density_g_per_cm3": 5.77, "volume_Å3_per_atom": 12.48, "magnetic_order_without_4f_moments": "none", "formation_energy_with_spin_orbit_eV_per_atom": -1.85, "band_gap_with_spin_orbit_eV": 3.48, "least_direct_gap_with_spin_orbit_eV": 3.5, "dimensions_of_bonding": 3, "is_polar": false, "nearest_neighbours_Å": {"I–O": 1.87, "Ho–O": 2.21, "Na–O": 2.37}, "neighbours": {"Na": "8 O at 2.37 to 2.81 Å [2 more O at 3.24 Å]", "Ho": "6 O (2 at 2.21, 2 at 2.22 and 2 at 2.23 Å) [HoO₆ octahedron]", "I": "6 O (2 at 1.87 and 4 at 1.88 Å) [IO₆ octahedron]", "O1": "1 I at 1.88 Å, 1 Ho at 2.22 Å and 2 Na at 2.37 and 2.53 Å", "O2": "1 I at 1.87 Å, 1 Ho at 2.21 Å and 3 Na (1 at 2.40, 1 at 2.70 and 1 at 2.80 Å)", "O3": "1 I at 1.88 Å, 1 Ho at 2.23 Å and 3 Na (1 at 2.40, 1 at 2.70 and 1 at 2.81 Å)"}, "shortest_distances_of_other_pairs_Å": {"Na–Ho": 3.28, "Na–Na": 3.9}, "lowest_mixture_of_other_formulas": [{"formula": "Na5IO6", "space_group": "C2/m", "share_of_atoms": 0.35, "formation_energy_eV_per_atom": -1.462, "structure_is_from": "the Materials Project"}, {"formula": "Ho6IO12", "space_group": "R-3", "share_of_atoms": 0.317, "formation_energy_eV_per_atom": -3.225, "structure_is_from": "Alexandria"}, {"formula": "NaIO3", "space_group": "Pnma", "share_of_atoms": 0.271, "formation_energy_eV_per_atom": -0.956, "structure_is_from": "the Materials Project"}, {"formula": "O2", "space_group": "C2/m", "share_of_atoms": 0.062, "formation_energy_eV_per_atom": -0.028, "structure_is_from": "the Materials Project"}], "energy_above_that_mixture_meV_per_atom": -66}, "notes_on_the_results": {"notes": ["Through its 8 O, Na shares faces with 1 Ho and 1 I, edges with 4 Na, 2 Ho and 2 I, and corners with 6 Na, 1 Ho and 1 I. Through its 6 O, Ho shares faces with 2 Na, edges with 4 Na, and corners with 2 Na and 6 I. Through its 6 O, I shares faces with 2 Na, edges with 4 Na, and corners with 2 Na and 6 Ho.", "The formation energy is relative to bcc Na, hcp Ho (taken without spin, though weak 5d moments would lower that metal by about 20 meV per atom in r²SCAN with 4f frozen), solid I₂ and O₂ molecules.", "The relaxed crystal is itself among the listed phases, one from Alexandria.", "No moments survive from a start with parallel spins.", "The band gap is indirect, from the zone-boundary point k = (0.5, 0, 0) to Γ. The least direct gap lies at Γ. Here k is in the reciprocal axes of the conventional cell.", "In VASP's r²SCAN, the gap with spin–orbit coupling is 3.44 eV, against 3.44 eV without it."]}, "run_times": {"relaxation_and_ground_state": ["The learned potential PET-OMat, first guess at the structure, which DFT may not use (20 atoms): 10 s on 4 vCPUs (AMD EPYC).", "Our DFT code, r²SCAN single point (20 atoms, 36 k-points, spin-polarised): 9 s on 4 vCPUs (AMD EPYC).", "Our DFT code, r²SCAN single point (20 atoms, 150 k-points): 6 s on 16 vCPUs (AMD EPYC).", "Our DFT code, r²SCAN relaxation (20 atoms, 36 k-points, 5 steps): 8 s on 16 vCPUs (Intel Xeon).", "Our DFT code, r²SCAN single point with band energies (20 atoms, 36 k-points, bands at 95 k-points): 14 s on 16 vCPUs (Intel Xeon).", "Our DFT code, r²SCAN single point with band energies (20 atoms, 36 k-points, bands at 31 k-points): 8 s on 4 vCPUs (AMD EPYC)."]}}